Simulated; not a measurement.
{"formula": "Mg3Pt4Al", "space_group": "P4/mmm", "property": "relaxed structure and formation energy", "method": {"name": "r²SCAN", "program": "our DFT code", "known_error": "On alloys and other crystals with few anions or none in our tests, it missed measured formation enthalpies by 0.05 eV per atom and volumes by 1.5% on average. Its competing phases and elements may have used one too. Put on one zero, their energies agreed within 0.13 meV per atom in nine of ten, but about one magnetic run in fifty ended in another state."}, "notes": ["A learned potential took the relaxation's first steps, and DFT finished it. No distortion of lower symmetry was looked for, except any that an order of spins or orbitals brings, so the crystal may be unstable against one.", "The values with spin–orbit coupling rest on a further run, with no atom moved. All the others leave it out. In our tests on six compounds, our DFT code and VASP differed by 0.01 eV per atom on average in the coupling's effect on the formation energy.", "The hull is built from a list of measured and predicted phases of these elements, in the same method. Most of those were relaxed by a learned potential and then loosely by DFT, which in a few left the potential's cell as it was.", "In our tests the cohesive energies of 22 transition metals missed by 0.4 eV per atom on average, and a compound carries its elements' errors in proportion.", "The states at the Fermi level are averaged over about 0.1 eV.", "A label such as Mg1 counts that element's sites, in the structure's order.", "The formation energy is relative to hcp Mg, fcc Pt and fcc Al.", "Our list of phases has no other structure of this formula, so none was compared."], "values": {"formation_energy_eV_per_atom": -0.969, "energy_above_hull_meV_per_atom": 9, "cohesive_energy_eV_per_atom": 4.9, "band_gap_eV": 0.0, "states_at_fermi_level_per_eV_per_atom": 0.27, "unenhanced_sommerfeld_coefficient_mJ_per_K2_per_mol_of_atoms": 0.63, "density_g_per_cm3": 12.01, "volume_Å3_per_atom": 15.22, "magnetic_order": "none", "formation_energy_with_spin_orbit_eV_per_atom": -0.934, "band_gap_with_spin_orbit_eV": 0.0, "states_at_fermi_level_with_spin_orbit_per_eV_per_atom": 0.27, "dimensions_of_bonding": 3, "is_polar": false, "nearest_neighbours_Å": {"Pt–Al": 2.61, "Mg–Pt": 2.73}, "neighbours": {"Mg1": "8 Pt at 2.74 Å and 4 Mg at 2.94 Å [cuboctahedron]", "Mg2": "8 Pt (4 at 2.73 and 4 at 2.83 Å) and 4 Mg at 2.94 Å [cuboctahedron]", "Pt1": "8 Mg (4 at 2.73 and 4 at 2.74 Å) and 4 Pt at 2.94 Å [cuboctahedron]", "Pt2": "4 Al at 2.61 Å, 4 Mg at 2.83 Å and 4 Pt at 2.94 Å", "Al": "8 Pt at 2.61 Å and 4 Al at 2.94 Å [distorted cuboctahedron]"}, "shortest_distances_of_other_pairs_Å": {"Mg–Al": 3.5}, "lowest_mixture_of_other_formulas": [{"formula": "Mg2Pt3Al", "space_group": "Cmmm", "share_of_atoms": 0.5, "formation_energy_eV_per_atom": -0.996, "structure_is_from": "Alexandria"}, {"formula": "Mg5Pt6Al", "space_group": "Immm", "share_of_atoms": 0.5, "formation_energy_eV_per_atom": -0.958, "structure_is_from": "Alexandria"}], "energy_above_that_mixture_meV_per_atom": 9}, "structure": {"cell": {"a": 2.938, "c": 14.108}, "sites": [["Mg", "1a", 0, 0, 0], ["Mg", "2g", 0, 0, 0.2518], ["Pt", "2h", 0.5, 0.5, 0.1263], ["Pt", "2h", 0.5, 0.5, 0.3883], ["Al", "1b", 0, 0, 0.5]], "relaxed_in": "r²SCAN", "before_relaxation": {"source": "a calculated one from the Alexandria database", "space_group": "P4/mmm", "cell": {"a": 2.977, "c": 14.079}, "sites": [["Mg", "1a", 0, 0, 0], ["Mg", "2g", 0, 0, 0.2534], ["Pt", "2h", 0.5, 0.5, 0.1275], ["Pt", "2h", 0.5, 0.5, 0.3888], ["Al", "1b", 0, 0, 0.5]]}}, "notes_on_the_results": {"notes": ["The relaxed crystal is itself among the listed phases, one from Alexandria.", "No lower state came from starting with parallel spins."]}, "run_times": {"relaxation_and_ground_state": ["The learned potential PET-MAD, first guess at the structure, which DFT may not use (8 atoms): 16 s on 4 vCPUs (AMD EPYC).", "Our DFT code, r²SCAN single point, 5 runs (8 atoms): from 7 s (72 k-points, spin-polarised) to 13 s (288 k-points, spin-polarised, light settings) on 4 vCPUs (AMD EPYC), summing to 49 s.", "Our DFT code, r²SCAN relaxation (8 atoms, 324 k-points, 8 steps): 21 s on 4 vCPUs (AMD EPYC).", "Our DFT code, r²SCAN relaxation (8 atoms, 864 k-points, 5 steps): 11 s on 16 vCPUs (AMD EPYC).", "Our DFT code, r²SCAN single point with band energies (8 atoms, 507 k-points, bands at 198 k-points): 25 s on 16 vCPUs (AMD EPYC).", "Our DFT code, r²SCAN single point with density of states (8 atoms, 162 k-points, 1,296-point k-mesh for the density of states): 9 s on 4 vCPUs (AMD EPYC).", "Our DFT code, r²SCAN+SOC single point with density of states (8 atoms, 162 k-points, 1,296-point k-mesh for the density of states): 18 s on 16 vCPUs (AMD EPYC).", "Together these used 21 vCPU-minutes."]}}